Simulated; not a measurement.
{"formula": "SrGaSbO5", "space_group": "C2/c", "property": "refractive index and optical absorption", "method": {"name": "r²SCAN by independent particles, moved to HSE06's gap, without excitons, local fields, phonons or spin–orbit coupling", "program": "dft", "known_error": "In our tests on 54 crystals with direct gaps over 1.2 eV, it missed the refractive index measured below the gap by 3% on average, while Abbe numbers were about a quarter too high, and absorption near the edge was often only half the measured."}, "notes": ["If p, d or f levels of Sb form a band edge, spin–orbit coupling mixes them, which can brighten a weak or forbidden transition, though not one that parity forbids, and can shrink the spread between polarisations.", "The remaining notes are on the crystal's structure and ground state.", "The gap in r²SCAN is typically 20 to 30% too narrow, by our tests."], "values": {"refractive_index_at_long_wavelengths": 1.82, "electronic_permittivity": 3.3, "refractive_index_at_589_nm": 1.84, "refractive_index_at_589_nm_by_polarisation": {"at 28° from c": 1.83, "at 52° from a": 1.84, "along b": 1.86}, "birefringence_at_long_wavelengths": 0.032, "birefringence_at_589_nm": 0.032, "abbe_number": 41, "onset_of_direct_absorption_at_1_per_μm_eV": 4.61, "onset_above_band_gap_eV": 0.48, "onset_of_direct_absorption_at_10_per_μm_eV": 5.23, "direct_absorption_at_589_nm_per_μm": 0, "efficiency_of_an_ideal_solar_cell_0.5_μm_thick_by_direct_absorption_percent": 0.0}, "structure": {"cell": {"a": 6.868, "b": 9.275, "c": 7.376, "beta": 113.97}, "sites": [["Sr", "4e", 0, 0.3346, 0.25], ["Ga", "4e", 0, 0.6893, 0.25], ["Sb", "4a", 0, 0, 0], ["O", "4e", 0, 0.0699, 0.25], ["O", "8f", 0.0993, 0.1987, 0.5994], ["O", "8f", 0.1979, 0.4389, 0.9188]], "relaxed_in": "r²SCAN", "starting_structure": "a calculated one from the Alexandria database"}, "ground_state": {"method": "r²SCAN", "program": "dft", "energy_above_hull_meV_per_atom": 0, "magnetic_order": "none"}, "notes_on_the_results": {"notes": ["Every transition is moved up by 1.08 eV, which makes the least direct gap 4.14 eV, as in HSE06. That is also its band gap, to within 0.02 eV.", "The transition across r²SCAN's least direct gap, at Γ, is forbidden or nearly so: its Kane energy 2|p|²/m is under 0.01 eV. The first transition at that point whose mean Kane energy is 1 eV or more lies 0.41 eV higher.", "Direct absorption that is under 1 per μm, but can still matter in a thick piece, begins at the least direct gap of 4.14 eV.", "Some polarisation reaches 1 per μm at 4.55 eV, and at 4.77 eV all of them do, a spread of 0.21 eV. The first polarisation lies at 34° from c and the last at 12° from a, 88° apart.", "Up to 11 eV, the mean ε₂, smoothed, has peaks of 1.5 at 6.8 eV and 4.3 at 10.2 eV.", "The onsets share the error of HSE06's gap. In our tests on crystals other than halides to which it gave 4 to 6 eV, HSE06 missed 14 measured band gaps by 0.4 eV on average, nearly always too narrow, and 28 edges of absorption by as much, either way."]}, "run_times": {"this_property": ["HSE06 single point with band energies (16 atoms, 24 k-points, bands at 3 k-points): 21 s on 16 vCPUs (AMD EPYC).", "r²SCAN single point with independent-particle optics, 2 runs (16 atoms, 84 k-points): 25 s (1 k-point for the optics, 36 empty bands) and 4.2 min (57 empty bands) on 4 vCPUs (AMD EPYC).", "Together these used 24 vCPU-minutes."]}}